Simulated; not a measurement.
{"formula": "NpI5", "space_group": "P-1", "property": "electric field gradients and quadrupole couplings", "method": {"name": "r²SCAN+rVV10", "program": "dft", "known_error": "In our tests on 74 crystals, none a known magnet or with a U, 83 quadrupole couplings lay typically 10% from the measured ones, but small ones can be far off, and in four salts with nearly degenerate d orbitals Fe's Mössbauer splittings were mostly 1.6 to 3 times too large."}, "notes": ["The gradients are for atoms at rest. Vzz is the tensor's principal value of largest size. A coupling is the size of eQVzz/h, for the isotope's tabulated quadrupole moment Q (Stone, IAEA, INDC(NDS)-0833, 2021). A site's number counts its element's sites in the structure's order.", "Spin–orbit coupling is left out, which can move the gradients at and beside Np and I. In our tests it moved some heavy elements' by next to nothing, and Bi's in Bi₂Se₃ by over half.", "The gradients are those of the magnetic state, whose order, uneven filling of the orbitals or slight distortion can give a site a gradient or an asymmetry that the structure's symmetry forbids. Where it makes a site's atoms differ, the largest is given. An NQR line leaves out the hyperfine field of that order, which would split it.", "The remaining notes are on the crystal's structure and ground state.", "A partly filled 5f shell has several states in r²SCAN, and a calculation can end in one that is up to 0.1 eV per atom above the lowest, with another gap and another ranking of the magnetic orders. An order of the 5f electrons can distort a crystal far more here than it really does: in our tests it strained a cubic one by 3.5%.", "The ground state's moments on neptunium are the spins alone, without the orbital moments that spin–orbit coupling brings. The real moments on neptunium, and their order, may be quite different, or they may vanish.", "r²SCAN puts the filled 5f levels of neptunium too high and the empty ones too low, so the real gap may be much wider than r²SCAN's, as it was by 1.5 to 2 eV in our tests of three dioxides.", "The ground state's band edges weren't searched for again with spin–orbit coupling, so its gap with that may be too wide. The ground state's two gaps alone don't show whether spin–orbit coupling has inverted the bands.", "With spin–orbit coupling a gap in r²SCAN+rVV10 is usually too narrow, unless the bands are inverted, so it needn't be nearer the real one than the gap without.", "r²SCAN+rVV10 can choose the wrong magnetic order, or give one to a crystal that really has none."], "caution": "Some of these results are doubtful; see the notes after them.", "values": {"sites": {"Np": {"Vzz_1e21_V_per_m2": null}, "I1": {"Vzz_1e21_V_per_m2": 37.7, "asymmetry": 0.34, "Vzz_axis": "towards a neighbouring I", "isotope": "127I", "quadrupole_coupling_size_MHz": 627, "highest_NQR_line_MHz": 184}, "I2": {"Vzz_1e21_V_per_m2": 24.7, "asymmetry": 0.67, "Vzz_axis": "at 34° to its shortest bond (to Np)", "isotope": "127I", "quadrupole_coupling_size_MHz": 410, "highest_NQR_line_MHz": 115}, "I3": {"Vzz_1e21_V_per_m2": 51.9, "asymmetry": 0.55, "Vzz_axis": "towards a neighbouring I", "isotope": "127I", "quadrupole_coupling_size_MHz": 864, "highest_NQR_line_MHz": 246}, "I4": {"Vzz_1e21_V_per_m2": -20.2, "asymmetry": 0.71, "Vzz_axis": "at 89° to its shortest bond (to Np)", "isotope": "127I", "quadrupole_coupling_size_MHz": 337, "highest_NQR_line_MHz": 93.4}, "I5": {"Vzz_1e21_V_per_m2": 16.1, "asymmetry": 0.22, "Vzz_axis": "towards a neighbouring Np", "isotope": "127I", "quadrupole_coupling_size_MHz": 268, "highest_NQR_line_MHz": 79.5}}}, "structure": {"cell": {"a": 7.884, "b": 8.002, "c": 9.459, "alpha": 106.24, "beta": 94.18, "gamma": 108.51}, "sites": [["Np", "2i", 0.0577, 0.4409, 0.2369], ["I", "2i", 0.1479, 0.3565, 0.5372], ["I", "2i", 0.1516, 0.3669, 0.9184], ["I", "2i", 0.2692, 0.1777, 0.2117], ["I", "2i", 0.2705, 0.8942, 0.8541], ["I", "2i", 0.3829, 0.7679, 0.3375]], "relaxed_in": "r²SCAN+rVV10", "starting_structure": "a guess, made by putting other elements into a structure that a learned potential had relaxed, and scaling its cell"}, "ground_state": {"method": "r²SCAN+rVV10", "program": "dft", "energy_above_hull_meV_per_atom": 127, "magnetic_order": "antiferromagnetic"}, "notes_on_the_results": {"notes": ["In 10²¹ V/m², Vzz comes out as +14.2 (asymmetry 0.94) at Np. That isn't given as a value, since the f shell may be partly filled, and this calculation can't be relied on for which of its orbitals are filled.", "By Löwdin's projections, I1's p orbital along the axis of Vzz holds 1.52 electrons, and the two across it 1.80 each on average; I2's p orbital along the axis of Vzz holds 1.57 electrons, and the two across it 1.78 each on average; I3's p orbital along the axis of Vzz holds 1.45 electrons, and the two across it 1.78 each on average. These counts move charge from anions to cations, so they compare only between sites with like neighbours, and to about 0.03 electron. In our tests such counts followed large changes of a gradient, but not always those of about 10%.", "Where the asymmetry is near 1, Vzz's sign and axis say little.", "The remaining notes are on the crystal's structure and ground state.", "The crystal's relaxation began in space group C2/c with 12 atoms in the primitive cell, and didn't keep that symmetry."]}, "run_times": {"this_property": ["r²SCAN+rVV10 single point with electric field gradients (24 atoms, 96 k-points, spin-polarised): 19 min on 32 vCPUs (Intel Xeon).", "r²SCAN+rVV10 single point (24 atoms, 96 k-points, spin-polarised): 17 min on 32 vCPUs (Intel Xeon).", "Together these used 19 vCPU-hours."]}}